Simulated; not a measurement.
{"reaction": "Zr(MeCp)(OtBu)3 → Zr(MeCp)(OH)(OtBu)2 + Me2C=CH2", "what": "Loss of an alkene from OtBu in tris(tert-butoxo)(methylcyclopentadienyl)zirconium, in the gas", "ligands": {"MeCp": "methylcyclopentadienyl", "OtBu": "tert-butoxo", "OH": "hydroxo"}, "about": "Each species is calculated as one uncharged molecule in vacuum, in its lowest form found, whatever its form in a real solid, liquid or vapour. Molecules are chosen to fill series, and some have never been made.", "series": ["Loss of an alkene from OtBu in M(MeCp)(OtBu)3, in the gas", "Loss of an alkene from OtBu in Zr(OtBu)3Z, in the gas"], "method": {"program": "The DFT code, in Gaussian basis sets, with all electrons and scalar relativity (X2C).", "structures": "Shapes, conformers and spins were searched with the learned potential OrbMol-v2. The lowest few of each spin were then relaxed in PBE0-D3(BJ), which also gave the harmonic vibrations. That used x2c-TZVPPall on C and H, and the energies' basis on other atoms.", "energies": "Single points on those structures, each with a search for lower electronic states, in x2c-TZVPPall (quadruple zeta from K on) with added diffuse functions, and with no counterpoise correction. Open shells are unrestricted, and so is a singlet where that lowers it. Each species has the spin that is lowest in ωB97M-V, which is the main method. ωB97M(2) is a double hybrid.", "thermal_terms": "An ideal gas at 1 bar, of rigid rotors with PBE0-D3(BJ)'s unscaled harmonic vibrations. The entropy of modes under about 100 cm⁻¹ is damped by Grimme's formula. Only one conformer counts, so entropies and free energies of floppy molecules are rough. All the methods share these terms, and the spin–orbit shift.", "charges_and_bond_orders": "Intrinsic charges and spin populations come from the DFT code's own form of intrinsic atomic orbitals, and bond orders are Wiberg–Mayer indices in similar orbitals.", "spin_orbit_coupling": "Its shift is that of self-consistent two-component PBE0, in a triple-zeta basis with spin–orbit core potentials on heavy atoms. A light degenerate radical has its first-order lowering instead, and a free F, Cl or Br atom has its hydride's shift plus that lowering (an atom's from the DFT code's built-in PBE atom)."}, "check_against_measurements": "This kind of step is unchecked, as the check had no such case. On 16 measured enthalpies of reductive elimination (of H2, CH4, SiH4 or a halogen, mostly from groups 13 and 14), ωB97M-V is off by a mean of 11 kJ/mol (3.7%), and passes the marks that were set beforehand.", "check_of_the_search": "Of 139 random reactions that were searched again, with 2.5 times the effort and other random starts, 0 of 263 species and 2 of 32 saddles came out over 4 kJ/mol lower. The largest fall in a barrier was 41 kJ/mol (13%). The reaction enthalpies moved by a mean of 0.1 kJ/mol (0.04%). That leaves out 1 whose repeat hadn't ended.", "products_less_reactants": {"enthalpy_at_298_K_kJ_per_mol": {"ωB97M-V": 75.7, "PBE0-D3(BJ)": 80.0, "r²SCAN-D4": 74.3, "ωB97M(2)": 79.3}, "agreement": "The 4 values agree on its sign. They span 6 kJ/mol, or 7% of ωB97M-V's.", "its_parts_kJ_per_mol": {"ωB97M-V electronic energy": 86.2, "spin–orbit shift": 0.0, "PBE0-D3(BJ) zero-point energy": -12.2, "heating to 298 K": 1.7}, "PBE0-D3(BJ)_entropy_at_298_K_J_per_mol_K": 180, "ωB97M-V_Gibbs_energy_at_1_bar_kJ_per_mol": {"298 K": 22, "500 K": -18, "700 K": -58}, "D3(BJ)_dispersion's_part_of_PBE0's_value_kJ_per_mol": 22.1}, "barrier": {"path": "One step, in the reactant's spin, in which a hydrogen moves from the alkyl group's second carbon to the ligand's donor atom, whose bond to that group breaks. No other mechanism was searched, and one may be faster.", "search": "It's the lowest found in 48 tries with the learned potential OrbMol-v2, refined in PBE0-D3(BJ). It was followed downhill to both sides in PBE0-D3(BJ) too.", "check_against_measurements": "This kind of step is unchecked, as the check had no such case. A check on 9 measured activation energies (of β-hydride elimination from alkyls of B, Al and Ga, and of the decay of SiH4, Si2H6 and GeH4) missed its marks, as only 5 gave a saddle in PBE0. With ωB97M-V added for such saddles, 9 of the same cases give one, and ωB97M-V is off by a mean of 10 kJ/mol (6.3%), and most on Si2H6, whose saddle lies under its products. Its changes between like molecules are 83% off, and too few are clear for a verdict.", "from_the_separate_reactants_to_the_saddle_without_tunnelling": {"enthalpy_at_298_K_kJ_per_mol": {"ωB97M-V": 248.8, "PBE0-D3(BJ)": 241.8, "r²SCAN-D4": 222.6, "ωB97M(2)": 247.7}, "agreement": "The 4 values agree on its sign. They span 26 kJ/mol, or 11% of ωB97M-V's.", "its_parts_kJ_per_mol": {"ωB97M-V electronic energy": 267.6, "spin–orbit shift": 0.0, "PBE0-D3(BJ) zero-point energy": -18.9, "heating to 298 K": 0.1}, "PBE0-D3(BJ)_entropy_at_298_K_J_per_mol_K": -5, "ωB97M-V_Gibbs_energy_at_1_bar_kJ_per_mol": {"298 K": 250, "500 K": 251, "700 K": 252}, "D3(BJ)_dispersion's_part_of_PBE0's_value_kJ_per_mol": -5.3}, "saddle_in_PBE0-D3(BJ)": {"imaginary_wavenumber_cm⁻¹": 1513, "breaking": [{"bond": "C–H", "length_Å": 1.254, "order": 0.51}, {"bond": "O–C", "length_Å": 2.16, "order": 0.26}], "forming": [{"bond": "O–H", "length_Å": 1.417, "order": 0.26}], "moving_hydrogen's_intrinsic_charge_e": 0.33, "centre's_intrinsic_charge_e": 1.47, "atoms_Å": "Zr 0.000 0.000 0.000; C 0.442 0.769 -2.397; C 0.924 -0.556 -2.342; C 2.340 -0.991 -2.498; C -0.194 -1.394 -2.131; C -1.359 -0.593 -2.093; C -0.966 0.746 -2.256; H 1.052 1.652 -2.525; H 2.543 -1.288 -3.531; H 3.027 -0.187 -2.236; H 2.565 -1.838 -1.849; H -0.160 -2.468 -2.018; H -2.367 -0.945 -1.938; H -1.619 1.605 -2.261; C -2.294 -3.125 0.751; C -2.312 -1.821 1.541; C -2.046 -2.099 3.016; C -3.653 -1.118 1.372; O -1.301 -0.985 1.065; H -2.477 -2.929 -0.306; H -1.318 -3.605 0.847; H -3.059 -3.817 1.111; H -1.082 -2.598 3.134; H -2.820 -2.738 3.447; H -2.020 -1.161 3.573; H -3.655 -0.177 1.925; H -4.477 -1.737 1.735; H -3.828 -0.893 0.318; C 3.136 1.304 1.943; C 2.697 -0.032 2.401; C 3.522 -1.165 2.209; C 1.531 -0.101 3.313; O 1.709 -0.605 0.569; H 3.869 1.229 1.143; H 3.611 1.801 2.799; H 2.287 1.906 1.623; H 2.795 -1.267 1.192; H 3.358 -2.020 2.855; H 4.545 -0.990 1.892; H 0.764 0.624 3.045; H 1.105 -1.101 3.340; H 1.897 0.140 4.320; C -0.221 4.012 -0.210; C -0.666 3.078 0.909; C -0.231 3.635 2.260; C -2.181 2.904 0.887; O -0.055 1.830 0.731; H -0.660 5.005 -0.097; H -0.521 3.610 -1.179; H 0.867 4.110 -0.205; H -0.689 4.608 2.453; H 0.853 3.756 2.289; H -0.524 2.952 3.059; H -2.501 2.495 -0.074; H -2.488 2.209 1.670; H -2.694 3.855 1.043"}}, "rates": {"method": "Transition-state theory for this one path, with no tunnelling or recrossing. It's capped where the step or its reverse would outrun the collisions of hard spheres 5 Å across. It's the forward rate alone, in the high-pressure limit, so a small molecule at a reactor's pressure can be far slower, and a surface far faster. The rates aren't checked against measurements, and an error of 10 kJ/mol changes one 8-fold at 300 °C. The methods share their entropies, whose error can be tenfold too, and isn't in the spread.", "200 °C": {"log10_of_the_rate_per_s": {"ωB97M-V": -14.7, "PBE0-D3(BJ)": -13.9, "r²SCAN-D4": -11.8, "ωB97M(2)": -14.6}, "spread_across_methods_in_powers_of_ten": 2.9, "in_ωB97M-V": {"set_by": "the saddle", "ΔH_kJ_per_mol": 249, "log10_of_the_prefactor_of_exp(−ΔH/RT)_per_s": 12.8}}, "300 °C": {"log10_of_the_rate_per_s": {"ωB97M-V": -9.8, "PBE0-D3(BJ)": -9.2, "r²SCAN-D4": -7.4, "ωB97M(2)": -9.7}, "spread_across_methods_in_powers_of_ten": 2.4, "in_ωB97M-V": {"set_by": "the saddle", "ΔH_kJ_per_mol": 249, "log10_of_the_prefactor_of_exp(−ΔH/RT)_per_s": 12.9}}, "400 °C": {"log10_of_the_rate_per_s": {"ωB97M-V": -6.4, "PBE0-D3(BJ)": -5.8, "r²SCAN-D4": -4.4, "ωB97M(2)": -6.3}, "spread_across_methods_in_powers_of_ten": 2.0, "in_ωB97M-V": {"set_by": "the saddle", "ΔH_kJ_per_mol": 249, "log10_of_the_prefactor_of_exp(−ΔH/RT)_per_s": 13.0}}}, "species": [{"species": "Zr(MeCp)(OtBu)3", "name": "tris(tert-butoxo)(methylcyclopentadienyl)zirconium", "formula": "C18H34O3Zr", "spin": "singlet", "starts_relaxed": {"by the learned potential": 48, "by DFT, until clearly higher": 2}, "in_PBE0-D3(BJ)": {"bonds_to_the_centre": [{"ligand": "MeCp", "count": 1, "binds": "by 5 of its 5 possible donor atoms", "distances_Å": {"Zr–C": [2.549, 2.551, 2.553, 2.553, 2.579]}, "sum_of_those_bonds'_orders": 0.98, "ligand's_intrinsic_charge_e": -0.4}, {"ligand": "OtBu", "count": 2, "distances_Å": {"Zr–O": 1.925}, "bond_order": 0.99, "relaxed_force_constant_N_per_m": 355, "ligand's_intrinsic_charge_e": -0.36}, {"ligand": "OtBu", "count": 1, "distances_Å": {"Zr–O": 1.937}, "bond_order": 0.95, "relaxed_force_constant_N_per_m": 302, "ligand's_intrinsic_charge_e": -0.39}], "angles_degrees": {"MeCp–Zr–O": [113, 114, 115], "O–Zr–O": [104, 105]}, "centre's_charge_e": {"intrinsic": 1.51, "Bader": 2.51}, "dipole_moment_D": 0.37, "highest_filled_level_eV": -6.45, "orbital_gap_eV": 6.16, "zero_point_energy_kJ_per_mol": 1280.6, "entropy_at_298_K_J_per_mol_K": 779, "strongest_harmonic_infrared_bands_[cm⁻¹,km/mol]": [[1052, 238], [1062, 466], [1226, 696], [1261, 274], [3130, 256]], "atoms_Å": "Zr 0.000 0.000 0.000; C 0.557 0.686 -2.391; C 1.207 -0.554 -2.210; C 2.678 -0.793 -2.231; C 0.201 -1.528 -2.033; C -1.061 -0.898 -2.141; C -0.841 0.471 -2.364; H 1.049 1.638 -2.532; H 3.023 -0.976 -3.253; H 3.225 0.065 -1.841; H 2.945 -1.661 -1.628; H 0.372 -2.578 -1.845; H -2.022 -1.379 -2.040; H -1.602 1.230 -2.465; C -1.767 -3.481 0.750; C -2.008 -2.172 1.491; C -1.730 -2.345 2.978; C -3.434 -1.685 1.268; O -1.128 -1.201 0.997; H -1.950 -3.353 -0.318; H -0.733 -3.803 0.886; H -2.426 -4.269 1.120; H -0.700 -2.672 3.133; H -2.399 -3.086 3.421; H -1.870 -1.395 3.498; H -3.585 -0.730 1.773; H -4.161 -2.403 1.654; H -3.622 -1.543 0.202; C 4.001 0.089 1.484; C 2.665 -0.568 1.804; C 2.809 -2.085 1.829; C 2.132 -0.065 3.141; O 1.751 -0.224 0.799; H 4.373 -0.263 0.520; H 4.746 -0.140 2.248; H 3.880 1.173 1.431; H 3.173 -2.444 0.865; H 1.839 -2.547 2.025; H 3.509 -2.404 2.604; H 1.993 1.017 3.104; H 1.166 -0.527 3.355; H 2.818 -0.301 3.956; C -0.497 3.922 -0.472; C -1.036 3.076 0.675; C -0.521 3.600 2.009; C -2.559 3.063 0.659; O -0.582 1.761 0.522; H -0.822 4.960 -0.381; H -0.851 3.534 -1.429; H 0.594 3.899 -0.473; H -0.851 4.627 2.184; H 0.570 3.578 2.023; H -0.887 2.973 2.823; H -2.922 2.667 -0.291; H -2.936 2.427 1.462; H -2.965 4.068 0.792"}}, {"species": "Zr(MeCp)(OH)(OtBu)2", "name": "bis(tert-butoxo)(hydroxo)(methylcyclopentadienyl)zirconium", "formula": "C14H26O3Zr", "spin": "singlet", "starts_relaxed": {"by the learned potential": 60, "by DFT, until clearly higher": 2}, "in_PBE0-D3(BJ)": {"bonds_to_the_centre": [{"ligand": "MeCp", "count": 1, "binds": "by 5 of its 5 possible donor atoms", "distances_Å": {"Zr–C": [2.526, 2.529, 2.546, 2.548, 2.582]}, "sum_of_those_bonds'_orders": 1.02, "ligand's_intrinsic_charge_e": -0.38}, {"ligand": "OH", "count": 1, "distances_Å": {"Zr–O": 1.959}, "bond_order": 0.94, "relaxed_force_constant_N_per_m": 284, "ligand's_intrinsic_charge_e": -0.42}, {"ligand": "OtBu", "count": 2, "distances_Å": {"Zr–O": 1.926}, "bond_order": 0.98, "relaxed_force_constant_N_per_m": 350, "ligand's_intrinsic_charge_e": -0.36}], "angles_degrees": {"MeCp–Zr–O": [111, 114, 115], "O–Zr–O": [105]}, "centre's_charge_e": {"intrinsic": 1.52, "Bader": 2.51}, "dipole_moment_D": 1.39, "highest_filled_level_eV": -6.78, "orbital_gap_eV": 6.49, "zero_point_energy_kJ_per_mol": 985.1, "entropy_at_298_K_J_per_mol_K": 669, "strongest_harmonic_infrared_bands_[cm⁻¹,km/mol]": [[381, 211], [1061, 468], [1226, 383], [1250, 254], [3134, 208]], "atoms_Å": "Zr 0.000 0.000 0.000; C -1.801 1.536 0.942; C -2.457 0.303 0.731; C -3.074 -0.559 1.778; C -2.458 0.063 -0.660; C -1.830 1.154 -1.304; C -1.425 2.065 -0.313; H -1.614 1.992 1.904; H -2.557 -0.457 2.734; H -3.059 -1.611 1.488; H -4.118 -0.280 1.942; H -2.863 -0.812 -1.146; H -1.672 1.257 -2.367; H -0.900 2.993 -0.479; O -0.010 -1.387 1.382; H -0.584 -1.792 2.025; C 2.577 2.924 -0.700; C 2.374 2.215 0.633; C 1.799 3.174 1.668; C 3.689 1.626 1.127; O 1.472 1.160 0.445; H 2.953 2.221 -1.444; H 3.290 3.746 -0.605; H 1.630 3.331 -1.061; H 1.626 2.648 2.609; H 0.848 3.582 1.322; H 2.482 4.005 1.855; H 4.432 2.409 1.293; H 4.082 0.922 0.392; H 3.530 1.090 2.063; C -0.562 -1.811 -3.521; C 0.759 -1.340 -2.928; C 1.328 -0.184 -3.742; C 1.755 -2.490 -2.871; O 0.536 -0.895 -1.619; H -0.980 -2.615 -2.912; H -0.426 -2.184 -4.539; H -1.281 -0.991 -3.550; H 0.622 0.648 -3.763; H 1.534 -0.488 -4.771; H 2.258 0.168 -3.292; H 1.356 -3.300 -2.259; H 1.967 -2.878 -3.870; H 2.691 -2.152 -2.423"}}, {"species": "Me2C=CH2", "name": "isobutene", "formula": "C4H8", "smiles": "C=C(C)C", "spin": "singlet"}], "run_times": ["search over shapes, conformers and spins, with the learned potential OrbMol-v2, 3 runs (12 to 56 atoms): 18 to 545 s each on 4 vCPUs (Intel Xeon).", "PBE0-D3(BJ) relaxations and vibrations, in the DFT code (56 atoms): 1,203 s on 32 vCPUs (AMD EPYC).", "single points in four functionals, with PBE0's charges and bond orders, in the DFT code, 2 runs (56 atoms): 471 to 509 s each on 32 vCPUs (AMD EPYC).", "PBE0-D3(BJ) relaxations and vibrations, in the DFT code (44 atoms): 1,393 s on 16 vCPUs (Intel Xeon).", "single points in four functionals, with PBE0's charges and bond orders, in the DFT code (44 atoms): 507 s on 16 vCPUs (AMD EPYC).", "PBE0-D3(BJ) relaxations and vibrations, in the DFT code (12 atoms): 16 s on 4 vCPUs (AMD EPYC).", "single points in four functionals, with PBE0's charges and bond orders, in the DFT code (12 atoms): 53 s on 4 vCPUs (AMD EPYC).", "PBE0 single points without and with spin–orbit coupling, in the DFT code, 3 runs (44 to 56 atoms): 60 to 82 s each on 16 vCPUs (AMD EPYC).", "PBE0 single points without and with spin–orbit coupling, in the DFT code (12 atoms): 4 s on 4 vCPUs (AMD EPYC).", "search for the saddle point, with the learned potential OrbMol-v2 (56 atoms): 4,143 s on 4 vCPUs (AMD EPYC).", "PBE0-D3(BJ) saddle search and vibrations, in the DFT code (56 atoms): 1,965 s on 32 vCPUs (Intel Xeon)."]}